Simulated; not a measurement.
{"formula": "Cu2SnS3", "space_group": "Cc", "property": "relaxed structure and ground state", "method": {"name": "r²SCAN+rVV10", "program": "dft", "spin_orbit_shift_from": {"band gap": "r²SCAN+rVV10+SOC", "formation energy": "r²SCAN+rVV10+SOC"}, "in_general": "The crystal is relaxed with density functional theory in a plane-wave PAW code, using r²SCAN+rVV10, with spin. That is r²SCAN, a meta-GGA functional, with the nonlocal rVV10 term for dispersion forces. DFT starts from a learned potential's guess (PET-MAD or PET-OMat) where that lies near the starting structure, and from the starting structure too where the guess goes far. A few collinear magnetic orders are tried wherever a moment survives, and the relaxation keeps the starting symmetry unless such an order lowers it. All this is at 0 K, for perfectly ordered crystals, without zero-point energy, spin–orbit coupling or a Hubbard U."}, "values": {"volume_Å3_per_atom": 19.72, "density_g_per_cm3": 4.8, "formation_energy_eV_per_atom": -0.426, "cohesive_energy_eV_per_atom": 3.92, "band_gap_eV": 0.0, "formation_energy_with_spin_orbit_eV_per_atom": -0.423, "band_gap_with_spin_orbit_eV": 0.0, "magnetic_order": "none"}, "structure": {"cell": {"a": 6.614, "b": 11.451, "c": 6.634, "beta": 109.65}, "sites": [["Cu", "4a", 0, 0.0815, 0], ["Cu", "4a", 0.0089, 0.2483, 0.4992], ["Sn", "4a", 0.0207, 0.4068, 0.0168], ["S", "4a", 0.3702, 0.0904, 0.1163], ["S", "4a", 0.3747, 0.2614, 0.6351], ["S", "4a", 0.4066, 0.4152, 0.1354]], "relaxed_in": "r²SCAN+rVV10", "starting_structure": "a measured one from the Crystallography Open Database", "before_relaxation": {"space_group": "Cc", "cell": {"a": 6.656, "b": 11.525, "c": 6.658, "beta": 109.51}, "sites": [["Cu", "4a", 0, 0.0832, 0], ["Cu", "4a", 0.0045, 0.2475, 0.4996], ["Sn", "4a", 0.007, 0.4147, 0.0023], ["S", "4a", 0.3563, 0.0905, 0.0967], ["S", "4a", 0.3751, 0.2679, 0.6327], ["S", "4a", 0.4043, 0.4104, 0.1094]]}}, "measured": ["Measured at an unlisted temperature: a = 6.656 Å, b = 11.525 Å, c = 6.658 Å and β = 109.51° (Kumar et al., Journal of Materials Chemistry A, 2021; COD 7246217). The relaxed volume is 1.7% smaller. In the measured cell, the relaxed fractional coordinates put every atom within 0.13 Å of its measured place."], "notes_on_the_results": {"notes": ["Relaxed Cu₂SnS₃: space group Cc, 12 atoms in the primitive cell, 19.72 Å³ per atom, 4.80 g/cm³", "Neighbours: Cu1 has 4 S (1 at 2.28, 2 at 2.29 and 1 at 2.31 Å) [CuS₄ tetrahedron, angles 103 to 115°]. Cu2 has 4 S (2 at 2.28, 1 at 2.29 and 1 at 2.31 Å) [CuS₄ tetrahedron, angles 108 to 114°]. Sn has 4 S at 2.40 to 2.51 Å [SnS₄ tetrahedron, angles 103 to 115°]. S1 has 2 Cu at 2.31 Å and 2 Sn at 2.50 and 2.51 Å. S2 has 3 Cu (1 at 2.28 and 2 at 2.29 Å) and 1 Sn at 2.40 Å. S3 has 3 Cu (2 at 2.28 and 1 at 2.29 Å) and 1 Sn at 2.41 Å. The shortest Cu–Sn distance is 3.68 Å, Cu–Cu 3.78 Å and Sn–Sn 3.94 Å.", "Formation energy: −0.426 eV per atom, from fcc Cu (space group Fm-3m), grey Sn (space group Fd-3m) and orthorhombic S₈ (space group Fddd).", "Magnetism: no moments. No lower state came from starting with parallel spins.", "Band gap (r²SCAN+rVV10): none, or under 0.05 eV, as the valence and conduction bands touch or nearly do. They are at most 0.02 eV apart, and the search goes no further. The density of states at the Fermi level, averaged over about 0.1 eV, is under 0.02 per eV per atom.", "Band gap in r²SCAN+rVV10, with spin–orbit coupling: none, or at most 0.02 eV. Without it there is none, or at most 0.02 eV. The coupling hardly changes the density of states at the Fermi level.", "In r²SCAN+rVV10 the coupling raises the formation energy by 0.003 eV per atom, to −0.423."]}, "run_times": {"this_calculation": ["r²SCAN+rVV10 single point (12 atoms, 36 k-points, spin-polarised): 16 s on 4 vCPUs (AMD EPYC).", "r²SCAN+rVV10 single point, 5 runs (12 atoms): from 8 s (135 k-points, light settings) to 20 s (448 k-points) on 16 vCPUs (AMD EPYC), summing to 62 s.", "r²SCAN+rVV10 relaxation (12 atoms, 84 k-points, 6 steps): 9 s on 16 vCPUs (AMD EPYC).", "r²SCAN+rVV10 single point with band energies, 3 runs (12 atoms, 192 k-points): from 9 s (bands at 24 k-points) to 23 s (bands at 277 k-points) on 16 vCPUs (AMD EPYC), summing to 41 s.", "r²SCAN+rVV10 single point with density of states (12 atoms, 84 k-points, 672-point k-mesh for the density of states): 18 s on 16 vCPUs (AMD EPYC).", "r²SCAN+rVV10+SOC single point with density of states (12 atoms, 84 k-points, 672-point k-mesh for the density of states): 4.8 min on 16 vCPUs (Intel Xeon).", "r²SCAN+rVV10+SOC single point with band energies (12 atoms, 84 k-points, bands at 12 k-points): 92 s on 16 vCPUs (Intel Xeon).", "Together these used 2.3 vCPU-hours."]}}